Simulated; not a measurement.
{"material": "amorphous SiO₂/largely crystalline HfO₂ with an oxide layer of 50% V and 50% Y, at 3.6×10¹⁴ cations/cm²", "family": "thinner and thicker dipole layers between amorphous silica and largely crystalline hafnia", "design": {"dopant": "V", "codopant": "Y", "share": 50, "cations": 4}, "added_cations_1e14_per_cm2": {"V": 1.81, "Y": 1.81}, "method": "Learned potentials made this structure. NEP89 quenched the two films, and PET-MAD relaxed them, and then, with every mass set to 25 u, melted the middle of the stack at 5000 K, held it at 3200 K for 4.5 ps, cooled it to 1400 K in 9 ps and then to 100 K, and relaxed it. r²SCAN at 500 eV (PAW, Γ point, dipole correction) then relaxed it for up to 12 steps, towards 0.12 eV/Å. Atoms tagged 0 stayed where the potentials put them, and those tagged 2 moved as one body. The undoped stacks' and crystalline oxides' values were calculated beforehand in the DFT code, with the same PAW files. A threshold shift is the vacuum step of a blank, which is the same stack with a layer of HfO₂, less this stack's. The blank's layer has as many cations as this one. What HSE06 adds to the blank is taken from a blank with eight. No cell was tested for whether bonds still join the silica to the hafnia.", "check_against_measurements": "At this dose the method failed its check. With La, Al and Y, mean shifts from the blank were 0.165 V off, where predicting no shift gives 0.166, though the three came out in the measured order. From the stack with no layer, which wasn't the check's zero, they were 0.05 V off. The measured values were interpolated or scaled from other doses, and the other elements and quantities are unchecked at this one. No measured shift was compared for V. Measured with Y alone, in other stacks: −0.14 V for 0.1 nm of its oxide, and −0.22 V for 0.7 nm (Zheng et al., IEEE Transactions on Electron Devices, 2022).", "limits": "There is no silicon channel, gate metal or fixed charge, and the layer was put at the interface by hand. The potentials have no explicit long-range electrostatics. PET-MAD's energies favour large dipoles more than r²SCAN's do, so it probably exaggerates differences between layers. The slab's free faces can set its gap. The melt's height is fixed by an assumed volume for each oxide, which the added thickness mostly repeats.", "note": "This is one small glass. Its step scatters from glass to glass by 0.6 to 1.2 V, depending on the layer, so only the mean of many is a prediction. A state's shares are as the DFT code divides it among the atoms, and another division would give other shares.", "zero_of_the_shifts": "The blank only adds HfO₂ to HfO₂, which should shift nothing, yet its vacuum step lies 0.21 ± 0.05 V from that of the stack with no layer, for an unknown cause. So the zero of these shifts is unsure by about that much, and those from the blank were mostly more negative than the measured ones. This layer's mean shift is negative from the blank and positive from the stack with no layer, so the calculation doesn't show which way it moves a threshold.", "threshold_shift_of_all_cells_V": {"mean": -0.202, "standard_error": 0.075, "cells": 128, "mean_from_the_stack_with_no_layer": 0.011}, "r2SCAN": {"vacuum_step_hafnia_less_silica_eV": -1.939, "slab_gap_eV": 2.14, "highest_filled_state_shares": {"O": 0.96, "Si": 0.02, "Hf": 0.01, "Y": 0.01, "V": 0.0}, "lowest_empty_state_shares": {"O": 0.26, "Si": 0.01, "Hf": 0.03, "Y": 0.0, "V": 0.7}, "threshold_shift_V": 0.147, "largest_force_left_eV_per_angstrom": 0.106, "dopants": {"V": {"effective_coordination_number": 3.8, "oxygen_bond_angstrom": 1.723, "share_of_its_oxygens_on_Si": 0.12, "share_of_its_oxygens_on_Hf": 0.62}, "Y": {"effective_coordination_number": 6.05, "oxygen_bond_angstrom": 2.308, "share_of_its_oxygens_on_Si": 0.36, "share_of_its_oxygens_on_Hf": 0.64}}, "Si_O_Si_bridges": 44, "oxygens_on_one_Si": 8, "O_O_bonds": 0}, "structure_from_the_learned_potentials": {"cell_angstrom": [10.5, 10.5, 28.0], "elements": "O Si O O O O O O O O O O O Si Si Si O O Si Si O O O O Si Si O Si Si O Si O Si O O O O Si O Si Si O O O Si O O O O O Si O O O O O O O Si O Si O Si O O Si Si Si Si O O O O Hf O O O Hf O O O Hf O O Hf O O Hf Hf O O Hf O O O O Hf O O O O Hf Hf O Hf O Hf Hf O Hf O O O Hf O O Hf O O Hf O O O Hf Hf O Hf O O O O Hf Hf O O Hf O O O O O Hf O O O Y O O O O O O V Y O V", "tags": "100110001110111100110010000011100110110001111101011010011110000111001100121121222111221122211111122121222221211212221121221121112212211221112221111111111111", "positions_angstrom": [[7.129, 9.248, 11.335], [8.002, 7.991, 6.239], [7.133, 3.147, 7.61], [7.821, 6.658, 9.697], [0.731, 4.395, 9.795], [8.863, 3.274, 5.702], [6.727, 7.056, 5.852], [1.797, 2.548, 8.689], [8.808, 8.105, 12.783], [4.519, 5.55, 12.909], [1.975, 6.261, 11.098], [3.029, 1.208, 6.775], [9.289, 0.08, 11.976], [5.975, 10.082, 12.092], [8.207, 3.997, 13.784], [1.338, 6.646, 12.505], [7.755, 9.486, 5.577], [6.931, 1.698, 5.353], [4.696, 4.696, 11.565], [2.164, 9.386, 11.792], [6.109, 5.636, 7.985], [7.339, 0.576, 7.713], [10.34, 2.129, 10.692], [2.779, 5.827, 8.59], [5.842, 5.8, 6.398], [6.678, 1.872, 8.48], [9.803, 2.257, 8.158], [6.895, 0.259, 6.154], [4.355, 9.06, 9.786], [10.356, 5.964, 12.558], [9.09, 6.626, 13.318], [10.271, 7.116, 8.37], [10.006, 3.238, 6.839], [1.308, 0.128, 11.233], [5.405, 3.269, 11.86], [5.298, 10.439, 6.157], [5.733, 5.431, 10.559], [6.744, 2.437, 11.628], [10.113, 4.796, 7.285], [2.876, 5.554, 6.991], [8.895, 7.682, 9.028], [7.045, 2.098, 10.052], [7.978, 3.123, 12.439], [4.911, 10.147, 10.88], [8.708, 9.154, 11.559], [0.385, 1.694, 13.251], [8.03, 8.326, 7.823], [3.376, 4.263, 10.677], [1.516, 6.285, 6.406], [5.62, 9.939, 16.89], [0.102, 1.021, 11.833], [4.183, 9.732, 8.322], [6.488, 1.075, 12.467], [0.881, 2.665, 6.19], [4.234, 6.1, 6.267], [9.4, 8.677, 10.186], [1.17, 8.251, 12.404], [2.952, 8.72, 10.526], [2.195, 5.135, 9.978], [3.01, 3.944, 6.797], [10.464, 6.344, 6.946], [6.355, 4.455, 5.582], [4.367, 0.51, 7.36], [7.906, 5.537, 13.315], [9.61, 3.757, 14.552], [6.222, 6.417, 9.42], [2.219, 2.569, 7.109], [7.271, 3.165, 5.997], [0.36, 2.838, 9.373], [5.32, 7.777, 9.527], [9.401, 7.14, 5.94], [5.075, 1.674, 8.263], [7.497, 9.956, 18.621], [9.211, 9.924, 22.219], [2.04, 6.243, 13.922], [0.54, 10.033, 14.695], [5.711, 8.461, 20.826], [2.147, 1.192, 18.324], [2.211, 0.684, 20.639], [2.212, 3.209, 20.828], [7.462, 0.718, 22.595], [9.477, 6.313, 18.53], [7.656, 9.043, 15.55], [7.032, 4.471, 17.698], [7.46, 7.342, 21.116], [3.959, 5.968, 22.587], [4.088, 4.057, 15.564], [5.845, 0.769, 18.456], [2.211, 9.926, 22.221], [3.962, 8.776, 22.647], [9.209, 0.678, 20.636], [9.808, 8.794, 15.71], [1.573, 1.176, 16.294], [2.418, 3.162, 17.545], [9.74, 10.455, 16.941], [7.303, 6.972, 18.994], [2.581, 10.184, 14.978], [3.961, 0.718, 22.591], [2.211, 8.459, 20.828], [6.282, 1.829, 16.661], [5.712, 5.935, 20.634], [2.337, 4.957, 18.564], [3.961, 2.093, 21.12], [9.211, 3.204, 20.831], [5.711, 4.678, 22.216], [7.458, 3.528, 22.646], [3.96, 7.345, 21.117], [6.568, 0.163, 15.084], [7.46, 8.776, 22.642], [6.967, 8.371, 17.346], [5.66, 6.871, 16.789], [0.462, 3.525, 22.646], [8.907, 7.73, 17.294], [5.712, 9.927, 22.219], [9.213, 8.455, 20.828], [0.458, 5.966, 22.596], [9.062, 0.923, 18.486], [3.338, 8.461, 15.716], [9.214, 5.928, 20.635], [2.48, 7.956, 17.497], [2.205, 5.933, 20.637], [3.962, 3.528, 22.645], [4.174, 4.447, 18.87], [10.25, 1.6, 15.116], [0.46, 7.339, 21.121], [8.332, 1.013, 14.779], [5.542, 5.796, 18.516], [2.602, 5.881, 16.846], [0.462, 8.775, 22.647], [7.46, 5.969, 22.587], [8.967, 2.525, 16.94], [2.211, 4.677, 22.219], [7.46, 2.091, 21.121], [0.101, 4.957, 17.684], [3.866, 7.112, 18.925], [0.461, 2.09, 21.12], [5.711, 3.21, 20.825], [0.659, 7.19, 19.033], [7.121, 3.752, 15.03], [2.459, 9.804, 18.044], [5.714, 0.684, 20.639], [9.211, 4.676, 22.219], [0.459, 0.716, 22.591], [7.388, 2.006, 19.005], [1.612, 3.377, 14.969], [4.085, 6.234, 14.871], [9.538, 6.856, 14.849], [3.823, 1.331, 15.222], [0.833, 7.758, 16.408], [4.052, 1.571, 18.946], [0.356, 1.779, 19.025], [2.993, 9.915, 13.081], [2.972, 2.838, 15.791], [0.623, 5.395, 15.499], [5.703, 9.584, 13.612], [7.393, 3.18, 16.651]]}, "structure_after_r2SCAN": {"cell_angstrom": [10.5, 10.5, 28.0], "elements": "O Si O O O O O O O O O O O Si Si Si O O Si Si O O O O Si Si O Si Si O Si O Si O O O O Si O Si Si O O O Si O O O O O Si O O O O O O O Si O Si O Si O O Si Si Si Si O O O O Hf O O O Hf O O O Hf O O Hf O O Hf Hf O O Hf O O O O Hf O O O O Hf Hf O Hf O Hf Hf O Hf O O O Hf O O Hf O O Hf O O O Hf Hf O Hf O O O O Hf Hf O O Hf O O O O O Hf O O O Y O O O O O O V Y O V", "tags": "100110001110111100110010000011100110110001111101011010011110000111001100121121222111221122211111122121222221211212221121221121112212211221112221111111111111", "positions_angstrom": [[7.168, 9.338, 11.175], [8.002, 7.991, 6.239], [7.133, 3.147, 7.61], [7.822, 6.667, 9.716], [0.727, 4.381, 9.794], [8.863, 3.274, 5.702], [6.727, 7.056, 5.852], [1.797, 2.548, 8.689], [8.673, 8.014, 12.685], [4.461, 5.446, 12.83], [2.056, 6.229, 11.043], [3.029, 1.208, 6.775], [9.354, 0.014, 11.989], [5.943, 9.991, 11.982], [8.261, 3.847, 13.675], [1.258, 6.634, 12.348], [7.755, 9.486, 5.577], [6.931, 1.698, 5.353], [4.691, 4.611, 11.494], [2.126, 9.335, 11.714], [6.109, 5.636, 7.985], [7.339, 0.576, 7.713], [10.331, 2.106, 10.674], [2.779, 5.827, 8.59], [5.842, 5.8, 6.398], [6.678, 1.872, 8.48], [9.803, 2.257, 8.158], [6.895, 0.259, 6.154], [4.331, 9.009, 9.745], [10.278, 5.944, 12.238], [9.025, 6.495, 13.084], [10.271, 7.116, 8.37], [10.006, 3.238, 6.839], [1.348, 0.111, 11.113], [5.419, 3.207, 11.845], [5.298, 10.439, 6.157], [5.748, 5.374, 10.536], [6.713, 2.315, 11.625], [10.113, 4.796, 7.285], [2.876, 5.554, 6.991], [8.895, 7.682, 9.028], [7.037, 2.004, 10.059], [8.012, 2.896, 12.4], [4.871, 10.12, 10.808], [8.716, 9.137, 11.508], [0.476, 1.595, 13.196], [8.03, 8.326, 7.823], [3.39, 4.17, 10.594], [1.516, 6.285, 6.406], [5.474, 9.713, 16.684], [0.15, 0.971, 11.765], [4.183, 9.732, 8.322], [6.359, 0.979, 12.499], [0.881, 2.665, 6.19], [4.234, 6.1, 6.267], [9.442, 8.679, 10.155], [1.042, 8.234, 12.226], [2.939, 8.65, 10.48], [2.212, 5.084, 9.944], [3.01, 3.944, 6.797], [10.464, 6.344, 6.946], [6.355, 4.455, 5.582], [4.367, 0.51, 7.36], [7.901, 5.342, 13.119], [9.674, 3.589, 14.419], [6.229, 6.394, 9.42], [2.219, 2.569, 7.109], [7.271, 3.165, 5.997], [0.355, 2.83, 9.364], [5.314, 7.741, 9.522], [9.401, 7.14, 5.94], [5.075, 1.674, 8.263], [7.35, 9.736, 18.408], [9.067, 9.676, 21.98], [1.906, 6.24, 13.773], [0.44, 9.838, 14.569], [5.567, 8.213, 20.587], [2.0, 1.128, 17.986], [2.067, 0.436, 20.4], [2.068, 2.961, 20.588], [7.318, 0.47, 22.356], [9.34, 6.046, 18.292], [7.532, 8.825, 15.363], [7.02, 4.283, 17.594], [7.316, 7.094, 20.876], [3.815, 5.721, 22.348], [4.403, 3.932, 15.68], [5.694, 0.55, 18.218], [2.068, 9.678, 21.981], [3.818, 8.528, 22.408], [9.065, 0.43, 20.397], [9.672, 8.558, 15.486], [1.362, 1.24, 16.0], [2.349, 3.07, 17.292], [9.646, 10.161, 16.798], [7.158, 6.765, 18.778], [2.458, 10.067, 14.953], [3.817, 0.47, 22.351], [2.067, 8.211, 20.589], [6.184, 1.624, 16.452], [5.568, 5.687, 20.395], [2.23, 4.86, 18.367], [3.817, 1.846, 20.881], [9.067, 2.956, 20.592], [5.567, 4.43, 21.977], [7.314, 3.28, 22.406], [3.816, 7.097, 20.878], [6.432, -0.049, 14.898], [7.316, 8.528, 22.403], [6.852, 8.149, 17.138], [5.531, 6.669, 16.599], [0.318, 3.277, 22.406], [8.762, 7.422, 17.029], [5.568, 9.679, 21.98], [9.069, 8.207, 20.588], [0.314, 5.718, 22.356], [8.932, 0.672, 18.274], [3.236, 8.23, 15.494], [9.07, 5.68, 20.396], [2.359, 7.814, 17.254], [2.061, 5.685, 20.398], [3.818, 3.28, 22.406], [4.037, 4.261, 18.711], [10.098, 1.339, 14.936], [0.317, 7.091, 20.882], [8.207, 0.754, 14.628], [5.443, 5.536, 18.275], [2.516, 5.758, 16.62], [0.318, 8.527, 22.408], [7.316, 5.721, 22.348], [8.874, 2.287, 16.757], [2.067, 4.429, 21.98], [7.316, 1.843, 20.882], [0.044, 4.735, 17.494], [3.679, 6.889, 18.698], [0.318, 1.842, 20.88], [5.567, 2.962, 20.586], [0.505, 6.964, 18.807], [7.199, 3.599, 14.941], [2.351, 9.79, 17.358], [5.57, 0.436, 20.399], [9.067, 4.428, 21.98], [0.315, 0.468, 22.352], [7.249, 1.784, 18.761], [2.069, 3.562, 14.598], [3.984, 6.106, 14.754], [9.512, 6.637, 14.611], [3.776, 1.193, 15.16], [0.702, 7.561, 16.241], [3.902, 1.354, 18.705], [0.227, 1.554, 18.792], [2.907, 9.802, 13.052], [3.143, 2.834, 15.612], [0.62, 5.229, 15.302], [5.648, 9.329, 13.422], [7.308, 2.959, 16.539]]}, "run_times": ["melt and quench of 2 cells with the learned potential PET-MAD, 64 runs (156 atoms): 1,928 to 7,287 s each on 4 vCPUs (AMD EPYC, Intel Xeon).", "r²SCAN relaxation, 128 runs (156 atoms): 80 to 894 s each on 16 vCPUs (AMD EPYC, Intel Xeon).", "HSE06 single point, 4 runs (156 atoms): 507 to 569 s each on 16 vCPUs (AMD EPYC)."]}